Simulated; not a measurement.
{"formula": "EuZrS3", "space_group": "Pnma", "property": "phonon spectrum", "method": {"name": "harmonic phonons by finite displacements in r²SCAN", "program": "The DFT code for the forces and phonopy 4.13 for the interpolation, with our own scripts for the force constants and sums", "known_error": "In our tests on crystals that r²SCAN makes magnetic metals, the highest optical frequency at Γ, without any longitudinal shift, was typically 4% from the measured one and at worst 19% (12 crystals), but it gave a stable ferromagnet (hcp Co) a large imaginary mode in two programs."}, "notes": ["The force constants are from frozen waves at 8 distinct wavevectors, on a superlattice that is at least 13 Å across.", "The electrons are smeared by 0.15 eV, which weakens any anomaly that comes from the Fermi surface.", "The sums over the modes are given whether or not the crystal survives to each temperature, and leave out anharmonicity, thermal expansion, the electrons' part and the spins' part.", "The k-points can move a metal's low modes far: in our tests a denser mesh raised one by half in one metal, and made a large imaginary one real in another.", "An instability that the Fermi surface causes between the calculated wavevectors could be missed, as could a weak one to a uniform strain.", "The Debye temperature is that of a Debye spectrum with the same mean frequency, and can lie far from the usual one, which rests on the sound waves.", "The dispersion's lines are in the reciprocal axes of the conventional cell, and run from Γ up to the wave that doubles the primitive cell. A point with * is interpolated, which is least sure for the lowest branches, and can make a real mode imaginary.", "Wavevectors q are in the reciprocal axes of the conventional cell.", "The remaining notes are on the crystal's structure and ground state.", "r²SCAN can make the volume of a compound of divalent Eu 5% too small.", "r²SCAN puts europium's filled 4f states too high, so the real gap may be much wider than r²SCAN's.", "r²SCAN can choose the wrong magnetic order, or give one to a crystal that really has none."], "caution": "Some of these results are doubtful; see the notes after them.", "structure": {"cell": {"a": 7.153, "b": 9.689, "c": 6.621}, "sites": [["Eu", "4c", 0.0924, 0.25, 0.4674], ["Zr", "4a", 0, 0, 0], ["S", "4c", 0.4733, 0.25, 0.6141], ["S", "8d", 0.192, 0.5571, 0.6837]], "relaxed_in": "r²SCAN", "starting_structure": "a calculated one from the Materials Project"}, "values": {"has_imaginary_modes": false, "highest_frequency_cm-1": 398, "optical_frequencies_at_gamma_cm-1": [36, 62, 68, 68, 69, 69, 72, 73, 77, 83, 87, 87, 93, 96, 96, 131, 133, 139, 139, 148, 149, 152, 153, 163, 166, 167, 169, 170, 173, 176, 183, 192, 198, 214, 215, 217, 220, 229, 232, 239, 240, 243, 243, 247, 256, 275, 280, 285, 290, 292, 297, 298, 301, 303, 360, 373, 398], "frequencies_at_zone_boundary_cm-1": {"q = (0, 1/2, 0)": [33, 33, 47, 47, 58, 58, 65, 65, 75, 75, 77, 77, 86, 86, 91, 91, 111, 111, 130, 130, 145, 145, 150, 150, 156, 156, 165, 165, 169, 169, 180, 180, 182, 182, 183, 183, 207, 207, 224, 224, 231, 231, 236, 236, 239, 239, 243, 243, 280, 280, 287, 287, 299, 299, 299, 299, 340, 340, 388, 388], "q = (0, 1/2, 1/2)": [35, 35, 52, 52, 59, 59, 59, 59, 64, 64, 75, 75, 125, 125, 126, 126, 133, 133, 136, 136, 143, 143, 144, 144, 154, 154, 158, 158, 173, 173, 175, 175, 182, 182, 189, 189, 207, 207, 214, 214, 222, 222, 224, 224, 244, 244, 248, 248, 288, 288, 290, 290, 298, 298, 299, 299, 369, 369, 370, 370], "q = (0, 0, 1/2)": [44, 44, 47, 47, 54, 54, 61, 61, 67, 67, 82, 82, 83, 83, 125, 125, 131, 131, 136, 136, 137, 137, 155, 155, 159, 159, 160, 160, 164, 164, 165, 165, 185, 185, 198, 198, 206, 206, 218, 218, 222, 222, 228, 228, 249, 249, 253, 253, 285, 285, 292, 292, 294, 294, 298, 298, 346, 346, 382, 382], "q = (1/2, 0, 1/2)": [44, 44, 46, 46, 61, 61, 63, 63, 64, 64, 73, 73, 84, 84, 89, 89, 90, 90, 137, 137, 148, 148, 149, 149, 154, 154, 160, 160, 174, 174, 176, 176, 180, 180, 208, 208, 214, 214, 216, 216, 231, 231, 239, 239, 249, 249, 257, 257, 273, 273, 283, 283, 295, 295, 303, 303, 348, 348, 381, 381], "q = (1/2, 1/2, 0)": [46, 46, 46, 46, 65, 65, 65, 65, 74, 74, 74, 74, 122, 122, 122, 122, 137, 137, 137, 137, 143, 143, 143, 143, 150, 150, 150, 150, 172, 172, 172, 172, 188, 188, 188, 188, 210, 210, 210, 210, 226, 226, 226, 226, 246, 246, 246, 246, 293, 293, 293, 293, 298, 298, 298, 298, 371, 371, 371, 371], "q = (1/2, 1/2, 1/2)": [48, 48, 48, 48, 57, 57, 57, 57, 70, 70, 70, 70, 85, 85, 85, 85, 135, 135, 135, 135, 147, 147, 147, 147, 161, 161, 161, 161, 171, 171, 171, 171, 194, 194, 194, 194, 211, 211, 211, 211, 229, 229, 229, 229, 252, 252, 252, 252, 279, 279, 279, 279, 301, 301, 301, 301, 368, 368, 368, 368], "q = (1/2, 0, 0)": [51, 51, 52, 52, 57, 57, 69, 69, 74, 74, 75, 75, 80, 80, 129, 129, 130, 130, 131, 131, 141, 141, 147, 147, 150, 150, 152, 152, 170, 170, 171, 171, 177, 177, 201, 201, 213, 213, 219, 219, 223, 223, 232, 232, 246, 246, 253, 253, 289, 289, 295, 295, 296, 296, 298, 298, 347, 347, 383, 383]}, "dispersion_cm-1": {"(ζ, 0, 0)": {"ζ = 0": [0, 0, 0, 36, 62, 68, 68, 69, 69, 72, 73, 77, 83, 87, 87, 93, 96, 96, 131, 133, 139, 139, 148, 149, 152, 153, 163, 166, 167, 169, 170, 173, 176, 183, 192, 198, 214, 215, 217, 220, 229, 232, 239, 240, 243, 243, 247, 256, 275, 279, 285, 290, 292, 297, 298, 301, 303, 360, 373, 398], "ζ = 1/4*": [32, 34, 45, 58, 59, 63, 64, 65, 72, 72, 75, 80, 81, 88, 101, 103, 104, 109, 136, 139, 139, 140, 144, 149, 152, 156, 160, 164, 168, 170, 171, 172, 175, 182, 197, 211, 212, 212, 213, 215, 221, 229, 233, 238, 242, 248, 250, 256, 282, 283, 291, 293, 295, 298, 300, 303, 303, 366, 371, 395], "ζ = 1/2": [51, 51, 52, 52, 57, 57, 69, 69, 74, 74, 75, 75, 80, 80, 129, 129, 130, 130, 131, 131, 141, 141, 147, 147, 150, 150, 152, 152, 170, 170, 171, 171, 177, 177, 201, 201, 213, 213, 219, 219, 223, 223, 232, 232, 246, 246, 253, 253, 289, 289, 295, 295, 296, 296, 298, 298, 347, 347, 383, 383]}, "(0, ζ, 0)": {"ζ = 0": [0, 0, 0, 36, 62, 68, 68, 69, 69, 72, 73, 77, 83, 87, 87, 93, 96, 96, 131, 133, 139, 139, 148, 149, 152, 153, 163, 166, 167, 169, 170, 173, 176, 183, 192, 198, 214, 215, 217, 220, 229, 232, 239, 240, 243, 243, 247, 256, 275, 279, 285, 290, 292, 297, 298, 301, 303, 360, 373, 398], "ζ = 1/4*": [19, 25, 38, 41, 63, 63, 64, 67, 72, 74, 76, 78, 79, 86, 90, 95, 96, 112, 126, 132, 140, 141, 148, 153, 153, 163, 164, 166, 166, 167, 168, 171, 181, 182, 191, 201, 207, 212, 219, 221, 227, 234, 238, 238, 241, 242, 245, 248, 276, 282, 283, 290, 294, 297, 300, 302, 312, 357, 377, 396], "ζ = 1/2": [33, 33, 47, 47, 58, 58, 65, 65, 75, 75, 77, 77, 86, 86, 91, 91, 111, 111, 130, 130, 145, 145, 150, 150, 156, 156, 165, 165, 169, 169, 180, 180, 182, 182, 183, 183, 207, 207, 224, 224, 231, 231, 236, 236, 239, 239, 243, 243, 280, 280, 287, 287, 299, 299, 299, 299, 340, 340, 388, 388]}, "(0, 0, ζ)": {"ζ = 0": [0, 0, 0, 36, 62, 68, 68, 69, 69, 72, 73, 77, 83, 87, 87, 93, 96, 96, 131, 133, 139, 139, 148, 149, 152, 153, 163, 166, 167, 169, 170, 173, 176, 183, 192, 198, 214, 215, 217, 220, 229, 232, 239, 240, 243, 243, 247, 256, 275, 279, 285, 290, 292, 297, 298, 301, 303, 360, 373, 398], "ζ = 1/4*": [28, 34, 50, 52, 53, 61, 62, 66, 66, 69, 76, 77, 82, 90, 95, 101, 110, 114, 137, 138, 142, 146, 150, 152, 152, 160, 160, 161, 167, 168, 171, 172, 178, 185, 196, 197, 207, 212, 214, 219, 224, 227, 229, 239, 244, 247, 252, 256, 277, 285, 286, 293, 295, 297, 298, 302, 309, 367, 369, 395], "ζ = 1/2": [44, 44, 47, 47, 54, 54, 61, 61, 67, 67, 82, 82, 83, 83, 125, 125, 131, 131, 136, 136, 137, 137, 155, 155, 159, 159, 160, 160, 164, 164, 165, 165, 185, 185, 198, 198, 206, 206, 218, 218, 222, 222, 228, 228, 249, 249, 253, 253, 285, 285, 292, 292, 294, 294, 298, 298, 346, 346, 382, 382]}}, "density_of_states": {"bin_width_cm-1": 20, "percent_of_modes": [0, 1, 9, 10, 5, 3, 6, 11, 10, 4, 8, 7, 7, 1, 10, 3, 1, 1, 3, 2]}, "mean_frequency_cm-1": 181, "mean_frequency_by_element_cm-1": {"Eu": 80, "Zr": 154, "S": 223}, "debye_temperature_of_the_mean_frequency_K": 346, "widest_gap_cm-1": 14, "branch_groups": [{"branches": 48, "range_cm-1": [0, 259], "kinetic_energy_percent": {"S": 51, "Eu": 25, "Zr": 24}}, {"branches": 12, "range_cm-1": [273, 398], "kinetic_energy_percent": {"S": 96}}], "zero_point_energy_meV_per_atom": 33.6, "vibrational_free_energy_meV_per_atom": {"50 K": 33, "100 K": 29, "200 K": 10, "298 K": -20, "600 K": -152, "1000 K": -388}, "vibrational_entropy_J_per_K_mol_atoms": {"50 K": 4.0, "100 K": 11.6, "200 K": 24.3, "298 K": 33.2, "600 K": 49.9, "1000 K": 62.5}, "isochoric_heat_capacity_J_per_K_mol_atoms": {"50 K": 7.1, "100 K": 14.9, "200 K": 21.2, "298 K": 23.1, "600 K": 24.5, "1000 K": 24.8}, "isochoric_specific_heat_at_298_K_J_per_g_K": 0.341, "mean_on_site_force_constant_N_per_m": {"Eu": 73, "Zr": 150, "S": 106}, "rms_displacement_along_one_axis_at_298_K_Å": {"Eu": 0.11, "Zr": 0.085, "S": 0.098}, "rms_displacement_along_one_axis_at_0_K_Å": {"Eu": 0.041, "Zr": 0.039, "S": 0.053}, "rms_displacement_by_axis_at_298_K_Å": {"Eu": {"a": 0.092, "b": 0.119, "c": 0.117}, "Zr": {"a": 0.082, "b": 0.083, "c": 0.089}, "S": {"a": 0.094, "b": 0.099, "c": 0.101}}}, "ground_state": {"method": "r²SCAN", "program": "dft", "energy_above_hull_meV_per_atom": 0, "magnetic_order": "antiferromagnetic", "kind_of_order_is_decided_in_this_method": false}, "notes_on_the_results": {"notes": ["The zone's boundary is listed only where a wave doubles the cell. The softest mode there has 52% of its kinetic energy on Eu, 25% on Zr and 23% on S, and moves the atoms mostly along c. Eu moves furthest.", "It's calculated as a metal, without LO–TO splitting, so if the real crystal has a gap, the top of each band of modes may be too low.", "The forces are those of its calculated antiferromagnetic order at 0 K.", "The remaining notes are on the crystal's structure and ground state.", "The magnetic order is undecided, since the lowest states are too close to rank with confidence."]}, "run_times": {"this_property": ["r²SCAN single point, 81 runs (spin-polarised): from 53 s (20 atoms, 128 k-points) to 7.4 min (40 atoms, 64 k-points) on 16 vCPUs, summing to 3.3 h.", "phonopy, phonon spectrum and thermal properties from given force constants (20 atoms): 2 s on 4 vCPUs (AMD EPYC).", "phonopy, phonon density of states from given force constants (20 atoms): 1 s on 4 vCPUs (AMD EPYC).", "phonopy, phonon dispersion from given force constants (20 atoms): 1 s on 4 vCPUs (AMD EPYC).", "Together these used 53 vCPU-hours."]}}